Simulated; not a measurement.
{"formula": "IrS4", "space_group": "P2_1/c", "property": "electric field gradients and quadrupole couplings", "method": {"name": "r²SCAN+rVV10", "program": "our DFT code", "known_error": "These runs use's own PAW data, which differ from the ground state's."}, "notes": ["The gradients are for atoms at rest. Vzz is the tensor's principal value of largest size. A coupling is the size of eQVzz/h, for the isotope's tabulated quadrupole moment Q (Stone, IAEA, INDC(NDS)-0833, 2021). A site's number counts its element's sites in the structure's order.", "Spin–orbit coupling is left out, which can move the gradients at and beside Ir. In our tests it moved some heavy elements' by next to nothing, and Bi's in Bi₂Se₃ by over half."], "caution": "Some of these results are doubtful; see the notes after them.", "values": {"sites": {"Ir": {"Vzz_1e21_V_per_m2": -11.5, "asymmetry": 0.7, "Vzz_axis": "towards a neighbouring S", "isotope": "191Ir", "quadrupole_coupling_size_MHz": 227, "highest_NQR_line_MHz": 123}, "S1": {"Vzz_1e21_V_per_m2": -16.6, "asymmetry": 0.8, "isotope": "33S", "quadrupole_coupling_size_MHz": 27.8, "highest_NQR_line_MHz": 15.3}, "S2": {"Vzz_1e21_V_per_m2": 19.4, "asymmetry": 0.35, "isotope": "33S", "quadrupole_coupling_size_MHz": 32.5, "highest_NQR_line_MHz": 16.6}}}, "structure": {"cell": {"a": 7.002, "b": 4.664, "c": 6.499, "beta": 118.69}, "sites": [["Ir", "2a", 0, 0, 0], ["S", "4e", 0.1947, 0.171, 0.8129], ["S", "4e", 0.2854, 0.6764, 0.1893]], "relaxed_in": "r²SCAN+rVV10", "starting_structure": "a calculated one from the Alexandria database"}, "ground_state": {"method": "r²SCAN+rVV10", "program": "our DFT code", "energy_above_hull_meV_per_atom": 57, "magnetic_order": "none"}, "repeats": [{"of": "a calculation of field gradients", "report": ["Electric field gradients at Ir, by VASP in r²SCAN+rVV10, for the crystal at rest. Vzz is the tensor's principal value of largest size, in 10²¹ V/m², and η its asymmetry. C_Q is the size of eQVzz/h, for ¹⁹¹Ir, which has spin 3/2 and Q = +816 mb. Every atom is held where it was in our DFT code's calculation of the field gradients.", "Ir: Vzz = −12.4 towards a neighbouring S and η = 0.74, so ¹⁹¹Ir has C_Q = 245 MHz and its NQR line at 133 MHz.", "Vzz at other sites: S1 −16.1 (with η = 0.81, so of unsure sign), S2 +18.9.", "Spin–orbit coupling is left out, which can move the gradients at and beside Ir.", "The number of sites follows from the structure, which the repeat holds, so it isn't checked.", "In our repeats of about 150 crystals, VASP's gradients of over 10²¹ V/m² at Os to Hg differed in size from those of our DFT code by a median 19%, and were the larger four times in five."]}], "notes_on_the_results": {"notes": ["By Löwdin's projections in our DFT code, Ir's d orbitals hold 7.81 electrons, and dxy + dx²−y² − (dxz + dyz)/2 − dz² is +0.02, with z along the axis of Vzz. These counts move charge from anions to cations, so they compare only between sites with like neighbours, and to about 0.03 electron. A positive imbalance makes Vzz more positive, but uneven p orbitals, which aren't counted, often outweigh it.", "The gradient at Ir is less sure than the known error says.", "At S1 and S2, a coarser mesh of k-points may change the gradient by up to a quarter, or by 0.04 × 10²¹ V/m² where it is small.", "Where the asymmetry is near 1, Vzz's sign and axis say little.", "The remaining notes are on the crystal's structure and ground state.", "The crystal's relaxation moved far from the starting structure."]}, "run_times": {"this_property": ["Our DFT code, r²SCAN+rVV10 single point with electric field gradients (10 atoms, 2,160 k-points): 2.4 min on 4 vCPUs (Intel Xeon).", "Our DFT code, r²SCAN+rVV10 single point with electric field gradients on a coarser k-mesh as a check (10 atoms, 990 k-points): 47 s on 4 vCPUs (Intel Xeon).", "Our DFT code, r²SCAN+rVV10 single point (10 atoms, 504 k-points): 11 s on 16 vCPUs (AMD EPYC).", "Together these used 16 vCPU-minutes."]}}